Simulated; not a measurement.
{"material": "amorphous SiO₂/largely crystalline HfO₂ with an oxide layer of 75% Ce and 25% Ga", "family": "dipole layers between amorphous silica and largely crystalline hafnia", "design": {"dopant": "Ce", "codopant": "Ga", "share": 25}, "added_cations_1e14_per_cm2": {"Ce": 5.44, "Ga": 1.81}, "method": "Learned potentials made this structure. NEP89 quenched the two films, and PET-MAD relaxed them, and then, with every mass set to 25 u, melted the middle of the stack at 5000 K, held it at 3200 K for 4.5 ps, cooled it to 1400 K in 9 ps and then to 100 K, and relaxed it. r²SCAN at 500 eV (PAW, Γ point, dipole correction) then relaxed it for up to 12 steps, towards 0.12 eV/Å. Atoms tagged 0 stayed where the potentials put them, and those tagged 2 moved as one body. The undoped stacks' and crystalline oxides' values were calculated beforehand in the DFT code, with the same PAW files. A threshold shift is the vacuum step of a blank, which is the same stack with a layer of HfO₂, less this stack's.", "check_against_measurements": "This method missed its check: for six elements, differences between mean shifts were 0.32 V off, where 0.25 was allowed and predicting no change gives 0.44. That supports a large change's direction, and not its size. The other quantities are unchecked. No measured shift was compared for Ce. No measured shift was compared for Ga.", "limits": "There is no silicon channel, gate metal or fixed charge, and the layer was put at the interface by hand. The potentials have no explicit long-range electrostatics. PET-MAD's energies favour large dipoles more than r²SCAN's do, so it probably exaggerates differences between layers. The slab's free faces can set its gap. The melt's height is fixed by an assumed volume for each oxide, which the added thickness mostly repeats.", "note": "This is one small glass. Its step scatters from glass to glass by 0.6 to 1.2 V, depending on the layer, so only the mean of many is a prediction. A state's shares are as the DFT code divides it among the atoms, and another division would give other shares.", "zero_of_the_shifts": "The blank only adds HfO₂ to HfO₂, which should shift nothing, yet its vacuum step lies 0.26 ± 0.05 V from that of the stack with no layer, for an unknown cause. So the zero of these shifts is unsure by about that much, and those from the blank were mostly more negative than the measured ones.", "threshold_shift_of_all_cells_V": {"mean": -0.463, "standard_error": 0.065, "cells": 123, "mean_from_the_stack_with_no_layer": -0.201}, "r2SCAN": {"vacuum_step_hafnia_less_silica_eV": 0.117, "slab_gap_eV": 0.69, "highest_filled_state_shares": {"Si": 0.0, "O": 0.95, "Hf": 0.05, "Ce": 0.0, "Ga": 0.0}, "lowest_empty_state_shares": {"Si": 0.0, "O": 0.04, "Hf": 0.0, "Ce": 0.96, "Ga": 0.0}, "threshold_shift_V": -1.645, "largest_force_left_eV_per_angstrom": 0.118, "dopants": {"Ce": {"effective_coordination_number": 4.28, "oxygen_bond_angstrom": 2.187, "share_of_its_oxygens_on_Si": 0.31, "share_of_its_oxygens_on_Hf": 0.62}, "Ga": {"effective_coordination_number": 3.96, "oxygen_bond_angstrom": 1.86, "share_of_its_oxygens_on_Si": 0.43, "share_of_its_oxygens_on_Hf": 0.14}}, "Si_O_Si_bridges": 42, "oxygens_on_one_Si": 12, "O_O_bonds": 0}, "structure_from_the_learned_potentials": {"cell_angstrom": [10.5, 10.5, 29.0], "elements": "Si O O O O O O O O O Si O Si O O Si Si Si O O O O Si O O O O O Si O O Si O O O Si Si O O O O O O O O Si O Si O O Si Si Si O Si Si Si Si O O Si O O Si O O O Si O O Si O O O Hf Hf Hf O O Hf Hf O O O O Hf O O O Hf O O Hf O O O Hf O O Hf Hf Hf O Hf O O O O Hf O Hf O O O Hf Hf O O O O Hf O Hf O Hf O O O O Hf O O O O O O O Hf O O O O Hf Hf O O O O Ce Ga O Ce Ce O O O Ga O Ce O O O Ce O O O Ce", "tags": "10111111100010110000100100100100111111000100100010111111100011001100011121121111111122221112121212122121122122222111212221212212122211211121122211111111111111111111111", "positions_angstrom": [[7.921, 5.529, 11.033], [1.604, 3.578, 8.435], [8.924, 1.85, 9.226], [2.624, 3.851, 13.192], [8.674, 6.29, 12.224], [6.556, 2.848, 10.049], [4.895, 0.833, 10.41], [6.426, 5.28, 11.662], [8.343, 9.845, 9.778], [5.848, 6.997, 8.798], [1.526, 3.075, 6.902], [8.261, 9.441, 5.171], [8.121, 2.557, 10.44], [1.726, 1.472, 6.837], [0.593, 7.291, 12.287], [0.779, 8.685, 11.528], [8.939, 3.014, 5.817], [4.393, 4.19, 6.844], [9.164, 0.213, 7.294], [5.529, 4.785, 5.786], [3.422, 0.301, 13.826], [5.599, 0.946, 6.0], [9.341, 0.075, 5.676], [4.612, 5.602, 13.914], [7.541, 5.536, 7.355], [2.897, 3.779, 6.238], [0.482, 2.232, 13.334], [0.413, 10.182, 5.414], [8.28, 0.438, 8.614], [2.055, 9.374, 12.26], [4.138, 5.215, 8.077], [7.196, 8.347, 5.803], [1.352, 3.133, 10.986], [7.771, 2.848, 14.956], [9.881, 2.808, 16.647], [1.178, 3.492, 12.59], [2.116, 8.613, 8.919], [5.423, 2.423, 12.349], [1.435, 9.415, 7.654], [3.192, 10.084, 5.766], [8.231, 4.339, 5.114], [0.199, 4.779, 12.853], [5.116, 2.912, 7.54], [6.744, 0.899, 8.329], [8.137, 6.458, 9.692], [7.1, 5.345, 5.796], [7.702, 2.66, 6.841], [7.386, 6.855, 8.299], [3.113, 9.451, 9.919], [7.171, 6.848, 5.115], [2.348, 2.905, 9.745], [4.287, 6.516, 9.003], [4.516, 0.894, 14.938], [8.618, 4.04, 10.859], [3.81, 0.256, 9.327], [10.085, 6.255, 13.002], [8.607, 10.249, 11.359], [1.708, 10.411, 6.398], [7.702, 8.119, 7.333], [9.097, 1.572, 5.025], [5.161, 2.476, 10.776], [3.952, 6.314, 10.561], [4.488, 10.1, 7.995], [6.295, 1.896, 7.138], [0.921, 8.285, 9.955], [5.897, 0.321, 14.306], [5.653, 8.899, 5.821], [4.717, 10.113, 6.386], [10.487, 3.394, 6.328], [2.642, 1.366, 9.255], [2.344, 9.545, 13.843], [3.08, 7.445, 8.37], [4.678, 5.932, 23.974], [1.113, 5.924, 20.366], [4.989, 5.896, 18.025], [6.117, 9.436, 22.448], [8.238, 4.018, 16.668], [4.162, 0.218, 16.357], [8.505, 9.117, 19.184], [7.36, 0.499, 19.757], [2.252, 7.719, 19.831], [9.521, 5.823, 16.922], [6.567, 2.331, 20.291], [6.159, 5.976, 20.317], [2.236, 5.934, 23.923], [0.866, 2.435, 22.443], [9.929, 9.434, 23.974], [5.002, 0.685, 22.157], [5.015, 7.945, 12.809], [4.874, 9.169, 17.553], [8.75, 6.228, 19.885], [10.251, 7.685, 22.16], [0.137, 2.362, 18.597], [5.003, 7.684, 22.161], [7.542, 9.426, 12.218], [10.252, 4.185, 22.158], [10.307, 9.596, 18.53], [2.236, 2.435, 23.916], [6.245, 7.757, 18.132], [8.782, 4.183, 23.551], [6.12, 2.434, 22.453], [7.143, 4.227, 19.663], [9.929, 5.934, 23.974], [7.332, 7.641, 19.896], [3.575, 8.904, 18.937], [5.002, 4.183, 22.16], [2.278, 0.682, 21.961], [9.272, 0.972, 19.215], [0.868, 5.935, 22.448], [2.236, 9.438, 23.921], [3.53, 4.182, 23.549], [7.487, 2.437, 23.93], [7.53, 4.18, 21.967], [3.129, 2.39, 18.798], [2.598, 4.085, 19.797], [10.29, 5.648, 18.807], [7.53, 0.69, 21.967], [1.045, 2.674, 20.343], [7.529, 7.684, 21.966], [4.677, 9.434, 23.972], [3.53, 0.683, 23.546], [2.058, 2.587, 15.739], [6.116, 5.933, 22.45], [3.37, 6.041, 19.268], [3.531, 7.683, 23.55], [7.487, 9.438, 23.921], [6.316, 9.384, 20.429], [2.28, 4.186, 21.962], [0.901, 9.264, 20.209], [8.782, 7.684, 23.55], [9.93, 2.433, 23.971], [10.251, 0.684, 22.156], [0.869, 7.55, 18.258], [6.031, 0.261, 18.237], [4.678, 2.432, 23.975], [7.358, 5.335, 15.23], [9.648, 8.711, 16.669], [3.069, 4.169, 15.126], [7.487, 5.935, 23.923], [6.978, 2.867, 17.742], [7.022, 5.364, 17.851], [2.28, 7.684, 21.966], [0.867, 9.434, 22.446], [8.783, 0.684, 23.551], [10.096, 9.78, 11.72], [1.841, 5.694, 15.49], [2.934, 8.198, 14.517], [1.218, 4.239, 18.325], [4.885, 2.337, 17.806], [4.876, 6.243, 12.102], [6.204, 8.174, 15.344], [6.393, 3.782, 13.91], [5.537, 9.955, 12.468], [4.134, 7.315, 16.678], [3.879, 3.315, 10.231], [9.108, 3.857, 18.898], [4.597, 7.324, 14.808], [4.664, 2.505, 15.085], [0.415, 1.449, 15.325], [9.805, 6.878, 14.469], [0.718, 0.643, 17.57], [8.249, 1.359, 11.583], [7.939, 7.3, 16.1], [4.993, 4.088, 19.163], [4.413, 4.556, 16.64], [1.041, 9.804, 14.749], [0.959, 7.463, 15.893]]}, "structure_after_r2SCAN": {"cell_angstrom": [10.5, 10.5, 29.0], "elements": "Si O O O O O O O O O Si O Si O O Si Si Si O O O O Si O O O O O Si O O Si O O O Si Si O O O O O O O O Si O Si O O Si Si Si O Si Si Si Si O O Si O O Si O O O Si O O Si O O O Hf Hf Hf O O Hf Hf O O O O Hf O O O Hf O O Hf O O O Hf O O Hf Hf Hf O Hf O O O O Hf O Hf O O O Hf Hf O O O O Hf O Hf O Hf O O O O Hf O O O O O O O Hf O O O O Hf Hf O O O O Ce Ga O Ce Ce O O O Ga O Ce O O O Ce O O O Ce", "tags": "10111111100010110000100100100100111111000100100010111111100011001100011121121111111122221112121212122121122122222111212221212212122211211121122211111111111111111111111", "positions_angstrom": [[7.957, 5.554, 11.015], [1.604, 3.578, 8.435], [8.92, 1.857, 9.22], [2.644, 3.83, 13.28], [8.741, 6.318, 12.18], [6.554, 2.852, 10.072], [4.902, 0.831, 10.427], [6.455, 5.36, 11.626], [8.326, 9.858, 9.797], [5.848, 6.997, 8.798], [1.526, 3.075, 6.902], [8.261, 9.441, 5.171], [8.124, 2.575, 10.436], [1.726, 1.472, 6.837], [0.604, 7.418, 12.361], [0.86, 8.734, 11.49], [8.939, 3.014, 5.817], [4.393, 4.19, 6.844], [9.164, 0.213, 7.294], [5.529, 4.785, 5.786], [3.564, 0.264, 13.813], [5.599, 0.946, 6.0], [9.341, 0.075, 5.676], [4.676, 5.787, 13.8], [7.541, 5.536, 7.355], [2.897, 3.779, 6.238], [0.479, 2.272, 13.362], [0.413, 10.182, 5.414], [8.28, 0.438, 8.614], [2.139, 9.427, 12.203], [4.138, 5.215, 8.077], [7.196, 8.347, 5.803], [1.385, 3.157, 11.014], [7.591, 2.916, 14.933], [9.795, 2.781, 16.576], [1.206, 3.516, 12.617], [2.135, 8.601, 8.895], [5.437, 2.414, 12.373], [1.435, 9.415, 7.654], [3.192, 10.084, 5.766], [8.231, 4.339, 5.114], [0.276, 4.845, 12.836], [5.116, 2.912, 7.54], [6.744, 0.899, 8.329], [8.169, 6.476, 9.67], [7.1, 5.345, 5.796], [7.702, 2.66, 6.841], [7.386, 6.855, 8.299], [3.106, 9.452, 9.891], [7.171, 6.848, 5.115], [2.359, 2.912, 9.755], [4.287, 6.523, 8.986], [4.535, 0.881, 15.012], [8.632, 4.057, 10.838], [3.819, 0.256, 9.34], [10.123, 6.306, 12.997], [8.712, 10.284, 11.349], [1.708, 10.411, 6.398], [7.702, 8.119, 7.333], [9.097, 1.572, 5.025], [5.159, 2.468, 10.798], [3.942, 6.316, 10.535], [4.488, 10.1, 7.995], [6.295, 1.896, 7.138], [0.973, 8.213, 9.95], [5.99, 0.407, 14.485], [5.653, 8.899, 5.821], [4.717, 10.113, 6.386], [10.487, 3.394, 6.328], [2.653, 1.374, 9.268], [2.458, 9.538, 13.776], [3.108, 7.457, 8.317], [4.581, 5.91, 23.96], [1.038, 5.893, 20.343], [4.948, 5.918, 18.03], [6.02, 9.413, 22.434], [8.184, 4.03, 16.63], [4.113, 0.178, 16.399], [8.418, 9.091, 19.075], [7.324, 0.5, 19.787], [2.165, 7.689, 19.845], [9.47, 5.841, 16.888], [6.519, 2.332, 20.254], [6.093, 5.99, 20.276], [2.139, 5.912, 23.909], [0.769, 2.412, 22.428], [9.832, 9.412, 23.96], [4.905, 0.663, 22.142], [5.122, 8.22, 12.376], [4.79, 9.225, 17.724], [8.695, 6.211, 19.86], [10.154, 7.662, 22.146], [0.062, 2.368, 18.554], [4.906, 7.661, 22.147], [7.789, 9.456, 12.349], [10.155, 4.163, 22.144], [10.236, 9.591, 18.517], [2.139, 2.413, 23.902], [6.171, 7.773, 18.101], [8.685, 4.161, 23.537], [6.022, 2.412, 22.438], [7.11, 4.237, 19.645], [9.832, 5.912, 23.96], [7.28, 7.629, 19.894], [3.497, 8.938, 19.084], [4.905, 4.161, 22.146], [2.181, 0.66, 21.946], [9.228, 0.95, 19.204], [0.77, 5.913, 22.434], [2.139, 9.416, 23.907], [3.433, 4.16, 23.534], [7.39, 2.415, 23.916], [7.433, 4.158, 21.953], [3.114, 2.438, 18.849], [2.477, 4.088, 19.812], [10.234, 5.656, 18.772], [7.433, 0.668, 21.953], [0.938, 2.674, 20.309], [7.432, 7.662, 21.952], [4.58, 9.411, 23.958], [3.433, 0.66, 23.532], [1.951, 2.559, 15.856], [6.019, 5.911, 22.436], [3.299, 6.025, 19.239], [3.434, 7.66, 23.535], [7.39, 9.416, 23.907], [6.258, 9.367, 20.399], [2.183, 4.164, 21.948], [0.79, 9.217, 20.188], [8.684, 7.662, 23.536], [9.833, 2.411, 23.957], [10.154, 0.662, 22.142], [0.825, 7.53, 18.219], [5.966, 0.316, 18.279], [4.58, 2.41, 23.96], [7.322, 5.386, 15.205], [9.68, 8.747, 16.598], [2.94, 4.099, 15.236], [7.39, 5.913, 23.909], [6.959, 2.888, 17.712], [6.996, 5.406, 17.809], [2.182, 7.662, 21.952], [0.77, 9.412, 22.432], [8.685, 0.662, 23.536], [10.252, 9.921, 11.568], [1.807, 5.706, 15.518], [3.018, 8.158, 14.386], [1.144, 4.229, 18.289], [4.881, 2.343, 17.839], [4.954, 6.425, 12.021], [6.211, 8.097, 15.17], [6.227, 3.922, 13.946], [5.796, 10.108, 12.566], [4.035, 7.429, 16.736], [3.89, 3.316, 10.246], [9.058, 3.867, 18.836], [4.56, 7.292, 14.943], [4.566, 2.497, 15.157], [0.33, 1.371, 15.319], [9.808, 6.869, 14.482], [0.64, 0.632, 17.524], [8.259, 1.373, 11.577], [7.9, 7.306, 16.122], [5.02, 4.126, 19.096], [4.425, 4.662, 16.53], [1.163, 9.817, 14.697], [0.955, 7.516, 15.864]]}, "run_times": ["melt and quench of 2 cells with the learned potential PET-MAD, 64 runs (167 atoms): 2,063 to 5,001 s each on 4 vCPUs (AMD EPYC, Intel Xeon).", "r²SCAN relaxation, 128 runs (167 atoms): 434 to 13,799 s each on 16 vCPUs (AMD EPYC, Intel Xeon).", "HSE06 single point, 4 runs (167 atoms): 563 to 1,136 s each on 16 vCPUs (AMD EPYC, Intel Xeon)."]}